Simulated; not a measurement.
{"formula": "AgGa5", "space_group": "Cmmm", "property": "optical response and colour of a metal", "method": {"name": "r²SCAN", "program": "dft", "known_error": "In our tests on 21 metals, its reflectance near 633 nm missed the measured one by 4 percentage points in the median, but by 19 to 28 in copper, TiN and AuAl₂, and in an earlier test by 38 in VN."}, "notes": ["The spectrum is that of independent particles, without local fields or spin–orbit coupling. The free electrons' damping isn't calculated, but taken as 0.1 eV. The transitions between bands are smeared by 0.1 eV, and their lifetimes, which would smooth peaks and dips, are left out.", "A reflectance is a flat surface's at normal incidence, and the colour is that of its mirror reflection in daylight. They and ε are means over polarisations. The film is free-standing and has that mean ε, and the sunlight is AM1.5G. The sphere is far smaller than the wavelength, and a value for a range is a mean over photon energy.", "The lowest plasmon is taken as the first energy at which ε₁ rises through zero with an ε₂ under 2, or under 5 if that zero is sharp. The strongest peak of energy loss can lie far higher. Over 8 eV ε₁ often grazes zero, so the plasmon can be many eV wide, and another zero could have counted. Its energy hasn't been tested against measurement."], "caution": "The crystal's structure or ground state is in some doubt; see the notes after the results.", "structure": {"cell": {"a": 4.067, "b": 12.292, "c": 4.224}, "sites": [["Ag", "2a", 0, 0, 0], ["Ga", "2c", 0.5, 0, 0.5], ["Ga", "4i", 0, 0.3351, 0], ["Ga", "4j", 0, 0.1655, 0.5]], "relaxed_in": "r²SCAN", "starting_structure": "a calculated one from the Alexandria database"}, "values": {"unscreened_plasma_energy_of_free_electrons_eV": 10.05, "least_unscreened_plasma_energy_over_polarisations_eV": 9.67, "polarisation_of_plasmon_and_onset": "none, as they are those of the mean ε", "lowest_plasmon_eV": 13.59, "interband_onset_eV": null, "reflectance_percent": {"450 nm": 89, "550 nm": 89, "633 nm": 89, "650 nm": 89}, "permittivity_at_633_nm": {"ε1": -49, "ε2": 23}, "interband_ε2": {"0.5 eV": 122, "0.75 eV": 92, "1 eV": 83, "1.25 eV": 58, "1.5 eV": 47, "2 eV": 21, "3 eV": 6.5, "5 eV": 1.8}, "plasmonic_quality_−ε1/ε2_at_633_nm": 2.1, "colour_CIELAB": {"L*": 95, "a*": 0, "b*": 0, "C*": 0}, "sunlight_absorbed_by_an_opaque_piece_percent": 11, "daylight_through_a_10_nm_film_percent": 10, "width_of_hyperbolic_range_eV": 0.0, "absorption_of_a_small_sphere_in_water_um2_per_um3": {"400 to 700 nm": 3.4, "700 to 1350 nm": 0.97}, "mean_interband_ε2_from_800_to_2500_nm": 77}, "ground_state": {"method": "r²SCAN", "program": "dft", "energy_above_hull_meV_per_atom": 137, "magnetic_order": "none"}, "notes_on_the_results": {"notes": ["The free electrons' plasma energy is 10.05 eV (10.2 along a, 9.7 along b and 10.3 along c). With the transitions between bands, the lowest plasmon lies at 13.59 eV, where the mean ε₁ rises through zero and ε₂, with the free electrons' part, is 0.26.", "The mean ε₂ of the transitions between bands is already over 1 at 0.3 eV, the lowest energy that is looked at, so no onset is given. A clear window, in which it stays under 1 just above the plasmon, is looked for only where the plasmon lies under 5 eV.", "At 633 nm, depending on the polarisation, it reflects 89% along a, 88% along b and 90% along c, a contrast of 2 points.", "The absorption of a small sphere of it in water has no strong, clear peak between 0.5 and 5 eV, but rises to 61 μm² per μm³ by 5 eV. The sphere's plasmon needs ε₁ near −3.5 and a small ε₂.", "The remaining notes are on the crystal's structure and ground state.", "Another structure of this formula, one from Alexandria in space group P4/mmm, lies 10 meV per atom below the crystal."]}, "run_times": {"this_property": ["r²SCAN single point with independent-particle optics (6 atoms, 540 k-points, 270-point k-mesh for the optics, 76 bands, k·p interpolation between the k-points): 1.9 min on 4 vCPUs (Intel Xeon)."]}}